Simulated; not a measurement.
{"formula": "Sr3V2O8", "space_group": "R-3m", "property": "a calculation that gave no result", "of": {"calculation": "a search for hops in a learned potential", "settings": {"ion": "O", "by": "vacancy"}}, "method": {"name": "a search for hops in a learned potential, for the crystal as relaxed in r²SCAN", "program": "UPET 0.3.1, and the DFT code"}, "notes": ["The remaining notes are on the crystal's structure and ground state.", "In our tests on thirteen oxides of pentavalent V, the gap in r²SCAN was from 13% narrower than the measured one to 30% wider, and more often wider."], "structure": {"cell": {"a": 5.609, "c": 20.119}, "sites": [["Sr", "3a", 0, 0, 0], ["Sr", "6c", 0, 0, 0.202], ["V", "6c", 0, 0, 0.4061], ["O", "6c", 0, 0, 0.322], ["O", "18h", 0.1659, 0.8341, 0.5652]], "relaxed_in": "r²SCAN", "starting_structure": "a measured one from the Crystallography Open Database"}, "ground_state": {"method": "r²SCAN", "program": "dft", "energy_above_hull_meV_per_atom": 0, "magnetic_order": "none"}, "notes_on_the_results": {"notes": ["No barrier is given for O by vacancies, since the search in the learned potential failed to reach the saddle of a hop that may decide the barrier, and a second search, in PET-OMat, gave no sound path either. So DFT had no sound path to calculate. The search ran in the learned potential PET-MAD, in a supercell of 52 atoms that repeats every 9.3 Å, with the crystal's lattice held. The vacancy and its saddles were then relaxed again in a cell of 312 atoms (14.9 Å), whose energies are given. The potential has no notion of charge. In PET-MAD the perfect supercell is slightly unstable: relaxed from small random shifts, its atoms end up to 0.27 Å from their sites, and its energy falls by 0.8 meV per atom, or 0.04 eV in all. The hops are those of the distorted supercell, with one of each kind standing for the rest. The vacancy is lowest at O1. It is 0.22 eV higher when split, with one O between two empty sites, O1 and O2, that lie 2.78 Å apart (that O has 1 V at 1.69 Å and 2 Sr at 2.45 to 2.62 Å). A plain vacancy at O2 isn't stable. Energies are counted from the vacancy's lowest form. The vacancy's lowest hops are one from O1 to the split form on O1/O2, of 2.29 Å, with its saddle at 0.55 eV in the smaller cell; one from the split form on O1/O2 to the split form on O1/O2, in which 3 atoms move together, by 3.08, 0.81 and 0.81 Å, at 0.65 eV in the smaller cell; one from O1 to the split form on O1/O2, in which 3 atoms move together, by 3.08, 2.78 and 0.81 Å, at 0.65 eV in the smaller cell; one from O1 to the split form on O1/O2, in which 2 atoms move together, by 3.27 and 2.29 Å, at 0.75 eV in the smaller cell; one from O1 to O1, of 3.27 Å, at 0.77 eV in the smaller cell. A saddle that is given only for the smaller cell couldn't be followed into the larger. Of 24 candidate hops, 8 were followed to a saddle. As the potential relaxes them, without DFT, the hops that it followed to a saddle cross the crystal in all three directions at 0.75 eV, which fails a check and may be far off. That figure doesn't count as a value. Halfway along, and roughly relaxed by the potential in the smaller cell, one hop whose saddle wasn't reached lies at 0.37 eV. The search broke down there, so that is no result. Every barrier, place, length and energy here, but the perfect crystal's, comes from structures that the learned potential relaxed and DFT didn't. Fixed settings of the search for hops, unless a run says otherwise: BFGS relaxes the defect's forms to 0.015 eV/Å or for 150 steps, whichever comes first. A band starts with 5 to 9 images between its ends, and has springs of 1 eV/Å² and the improved tangent. FIRE moves it to 0.3 eV/Å or for 25 steps, and then, with its top image climbing and looser limits for the others, to 0.04 eV/Å or for 80 steps. A band that passes a resting place is split there. A top image that hasn't settled is then moved on its own, by BFGS. A hop is given up if its ends relax to other places, if over 0.12 eV/Å is left on its top image, or if an atom jumps over 2.2 Å between images. In a larger cell BFGS relaxes each form and saddle to 0.01 eV/Å or for 110 steps, with a saddle kept from moving along its band. Any band still running 120 minutes into the search is stopped, and so is any relaxation at 180 minutes. Within one search, any second potential only recalculates the energies, with no atom moved, and its figures aren't given here."]}, "run_times": {"this_calculation": ["The learned potential PET-MAD, relaxations and nudged elastic bands for a vacancy's hops (51 atoms, at least 8 paths, minima and saddles relaxed again with 311 atoms): 41 min on 16 vCPUs (Intel Xeon).", "The learned potential PET-OMat, relaxations and nudged elastic bands for a vacancy's hops, unfinished (51 atoms): 68 s on 16 vCPUs (AMD EPYC).", "Together these used 11 vCPU-hours."]}}